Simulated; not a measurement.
{"formula": "Ca3NiCl8", "space_group": "R-3m", "property": "relaxed structure and formation energy", "method": {"name": "r²SCAN+U+rVV10 (U = 2.4 eV on Ni)", "program": "dft", "known_error": "On oxides and halides with a U in our tests, it missed measured formation enthalpies by 0.03 eV per atom and volumes by 2% on average. Its competing phases and elements may have used any of our builds. Put on one zero, their energies agreed within 0.13 meV per atom in nine of ten, but about one magnetic run in fifty ended in another state."}, "notes": ["A learned potential took the relaxation's first steps, and DFT finished it. No distortion of lower symmetry was looked for, except any that an order of spins or orbitals brings, so the crystal may be unstable against one.", "The hull is built from a list of measured and predicted phases of these elements, in the same method. Most of those were relaxed by a learned potential and then loosely by DFT, which in a few left the potential's cell as it was.", "The energies of the metals with a U, and of O₂, F₂ and Cl₂, each have a shift that is fitted to measured formation enthalpies.", "A label such as Cl1 counts that element's sites, in the structure's order.", "The formation energy is relative to fcc Ca, Ni's fitted energy and Cl₂'s fitted energy.", "Our list of phases has no other structure of this formula, so none was compared.", "Its gap is called direct or indirect in the zone of the magnetic cell, which is twice as large as the crystal's primitive cell and folds its bands.", "In our tests on five chlorides and bromides, the gap in r²SCAN with a U was up to 1.5 eV too narrow.", "r²SCAN+U+rVV10 can choose the wrong magnetic order, or give one to a crystal that really has none."], "values": {"formation_energy_eV_per_atom": -2.249, "energy_above_hull_meV_per_atom": 61, "band_gap_eV": 3.41, "gap_is_direct": false, "least_direct_gap_eV": 3.48, "density_g_per_cm3": 2.5, "volume_Å3_per_atom": 25.61, "magnetic_order": "antiferromagnetic", "kind_of_order_is_decided_in_this_method": true, "net_moment_μB_per_formula_unit": 0.0, "dimensions_of_bonding": 2, "is_polar": false, "nearest_neighbours_Å": {"Ni–Cl": 2.47, "Ca–Cl": 2.68}, "neighbours": {"Ca": "6 Cl (2 at 2.68 and 4 at 2.75 Å) [CaCl₆ octahedron, angles 77 to 103°]", "Ni": "6 Cl at 2.47 Å [NiCl₆ octahedron]", "Cl1": "3 Ca at 2.68 Å", "Cl2": "1 Ni at 2.47 Å and 2 Ca at 2.75 Å"}, "shortest_distances_of_other_pairs_Å": {"Ca–Ca": 3.93, "Ca–Ni": 3.93}, "lowest_mixture_of_other_formulas": [{"formula": "CaCl2", "space_group": "Pbca", "share_of_atoms": 0.75, "formation_energy_eV_per_atom": -2.734, "structure_is_by_analogy": true}, {"formula": "NiCl2", "space_group": "R-3m", "share_of_atoms": 0.25, "formation_energy_eV_per_atom": -1.039, "structure_is_from": "the Materials Project"}], "energy_above_that_mixture_meV_per_atom": 61}, "structure": {"cell": {"a": 7.855, "c": 17.256}, "sites": [["Ca", "9d", 0.5, 0, 0.5], ["Ni", "3b", 0, 0, 0.5], ["Cl", "6c", 0, 0, 0.2492], ["Cl", "18h", 0.1508, 0.8492, 0.5793]], "relaxed_in": "r²SCAN+U+rVV10 (U = 2.4 eV on Ni)", "before_relaxation": {"source": "a calculated one from the Alexandria database", "space_group": "C2/m", "cell": {"a": 13.616, "b": 7.924, "c": 7.927, "beta": 125.12}, "sites": [["Ca", "2a", 0, 0, 0], ["Ca", "4f", 0.25, 0.25, 0.5], ["Ni", "2b", 0, 0.5, 0], ["Cl", "4i", 0.2429, 0, 0.2601], ["Cl", "4i", 0.2782, 0, 0.7692], ["Cl", "8j", 0.0032, 0.2751, 0.219]]}}, "notes_on_the_results": {"notes": ["The crystal's relaxation began in space group C2/m with 12 atoms in the primitive cell, and ended within 0.03 Å of the higher symmetry of space group R-3m.", "Through its 6 Cl, Ca shares edges with 4 Ca and 2 Ni. Through its 6 Cl, Ni shares edges with 6 Ca.", "The strongest bonds, judged by their lengths, form layers, and the shortest contact between those is Cl–Cl at 3.60 Å.", "The CaCl₂ in the mixture lies 10 meV per atom below a measured form, which is in space group Pnnm (COD 1011280).", "The spins lie 7.3 Å or more apart and hardly couple, so they would be paramagnetic at all but the lowest temperatures.", "Occupations of the d shells' natural orbitals, out of 1 for each spin, with U = 2.4 eV on Ni: Ni, majority 1.00 × 5 and minority 1.00 × 3, 0.16 × 2."]}, "run_times": {"relaxation_and_ground_state": ["The learned potential PET-OMat, first guess at the structure, which DFT may not use (12 atoms): 7 s on 4 vCPUs (AMD EPYC).", "r²SCAN+U+rVV10 single point, 6 runs (12 atoms): from 13 s (24 k-points, light settings) to 21 s (30 k-points, spin-polarised, light settings) on 4 vCPUs (Intel Xeon), summing to 97 s.", "r²SCAN+U+rVV10 single point, 9 runs (spin-polarised, light settings): from 7 s (24 atoms, 15 k-points) to 23 s (12 atoms, 60 k-points) on 16 vCPUs (Intel Xeon), summing to 1.9 min.", "r²SCAN+U+rVV10 relaxation, 6 runs (spin-polarised): from 11 s (12 atoms, 36 k-points, 2 steps) to 68 s (24 atoms, 72 k-points, 2 steps) on 16 vCPUs (Intel Xeon), summing to 2.9 min.", "r²SCAN+U+rVV10 single point with band energies, 2 runs (24 atoms, 72 k-points, spin-polarised): 96 s (bands at 21 k-points) and 2.0 min (bands at 68 k-points) on 16 vCPUs (Intel Xeon).", "Together these used 2.4 vCPU-hours."]}}